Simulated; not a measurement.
{"series": "Pb in place of Ge at the dislocations of Ge", "what_changes": "the dislocation", "about": "These values are gathered from the members' own records, and the series may have further members that aren't given here. A pair of members is compared in the methods that have both. The methods disagree on it if two put it in opposite orders, each by more than any stated margin, and it's otherwise too close to tell if one is within that margin. Signs are counted likewise. A percentage is null where the mean size is within the margin. Agreement between methods doesn't show that they're right.", "quantities": [{"quantity": "the binding energy at the best place found, with the Fermi level at mid-gap unless a note says otherwise, in eV (positive for attraction)", "methods_and_checks": ["Plane-wave PAW DFT, on periodic arrays of dislocations 1 to 4 nm apart. r²SCAN relaxed the structures, and the other methods are single points. This kind of calculation missed its small check against measurements. In Si, r²SCAN binds neutral O 44% and neutral B 90% more strongly than measured, and neutral Au 53% more weakly, though measurements average over sites. A weaker check of sites, mostly against images of nitride alloys, passed with 9 of 10: in eight cases in GaN, AlN and diamond (four from one experiment) r²SCAN puts the solute on the observed side of the core, as its size alone would, and in GaN it picks the dislocation that gathers more Al, but not the one that gathers more Mg. Binding energies in other hosts, and the charge levels, are unchecked."], "members": [{"member": "30° Shockley partial", "note": "Its record lists doubts.", "r²SCAN": 0.34, "HSE06": 0.33, "dielectric-dependent r²SCAN hybrid": 0.35}, {"member": "90° Shockley partial (double period)", "note": "Its record lists doubts.", "r²SCAN": 0.51, "HSE06": 0.49, "dielectric-dependent r²SCAN hybrid": 0.52}, {"member": "90° Shockley partial (single period)", "note": "Its record lists doubts.", "r²SCAN": 0.49, "HSE06": 0.48, "dielectric-dependent r²SCAN hybrid": 0.5}, {"member": "Lomer edge dislocation", "note": "Its Fermi level is 12% of the way up the gap. In r²SCAN the clean cell would itself take up charge at that Fermi level, so the neutral line isn't the true reference there. Its record lists other doubts.", "r²SCAN": 0.99, "HSE06": 0.96, "dielectric-dependent r²SCAN hybrid": 1.0}, {"member": "perfect screw dislocation (glide set)", "note": "Its Fermi level is 48% of the way up the gap. In r²SCAN the clean cell would itself take up charge at that Fermi level, so the neutral line isn't the true reference there. Its record lists other doubts.", "r²SCAN": 0.34, "HSE06": 0.32, "dielectric-dependent r²SCAN hybrid": 0.34}], "agreement": {"margin": 0.03, "all methods": {"on_each_member's_sign": {"agree": 5, "disagree": 0}, "on_each_pair's_order": {"agree": 8, "disagree": 0, "too_close_to_tell": 2}}, "HSE06 against r²SCAN": {"on_each_member's_sign": {"agree": 5, "disagree": 0}, "on_each_pair's_order": {"agree": 8, "disagree": 0, "too_close_to_tell": 2}, "mean_difference": -0.018, "mean_absolute_difference_as_percent_of_the_mean_size": 3.4, "mean_absolute_difference_in_changes_between_members_as_percent_of_their_mean_size": 3.4}, "dielectric-dependent r²SCAN hybrid against r²SCAN": {"on_each_member's_sign": {"agree": 5, "disagree": 0}, "on_each_pair's_order": {"agree": 8, "disagree": 0, "too_close_to_tell": 2}, "mean_difference": 0.008, "mean_absolute_difference_as_percent_of_the_mean_size": 1.5, "mean_absolute_difference_in_changes_between_members_as_percent_of_their_mean_size": 1.4}}}]}